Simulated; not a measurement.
{"formula": "Sr2Ni3ZnGe4", "space_group": "P-4m2", "property": "orbital make-up of the electronic states", "method": {"name": "r²SCAN, with Löwdin's projections of the states", "program": "our DFT code", "known_error": "In our tests on 61 crystals, our DFT code and VASP agreed within 0.05 eV on a centre and 1 point on a share nine times in ten, but another choice of orbitals often changes a share by 10 to 60% of itself, and typically moves a centre by 0.1 eV, or by 0.3 for an early metal's d and 0.7 for a metal's p."}, "notes": ["Our DFT code projects the states on free atoms' orbitals, made orthogonal by Löwdin's method, and our own script averages over energy, so counts and shares are approximate.", "A shell's centre is the mean energy of the middle 80% of its filled states, over all its element's atoms, and its marks are the means around their 10% and 90% points. Its count includes its share of the bonds, so a formally empty shell has one too.", "In our tests against measurement (in arXiv:1505.05245 and arXiv:2007.11150), r²SCAN put the d states of Zn and Cd 1.6 to 3.2 eV too high.", "Energies are from the Fermi level, and states are counted down to −12 eV, or −17 for Zn 3d, Ge 4s and Ge 4p. A shell may have gaps between its marks, so its centre is a mean and needn't be a level. Weight in a distant band can pull a mark far out, and the centre too.", "Densities of states are of both spins, and are converged to about 5%, except beside narrow peaks and in dips. Those at the Fermi level are averaged over about 0.1 eV, so beside a steep edge they take in its tail.", "The rest of the states lies in shells that aren't named, such as most elements' outer s, or in no orbital, as between the atoms. Most metals' empty p shells aren't projected on, so their neighbours' counts and shares take in part of that weight.", "The empty d shell of Sr is projected on for the shares, and not for the counts.", "The d shell of Sr is wide enough to take in part of the neighbours' states, so its weight at the Fermi level can be too high."], "values": {"filled_shells": {"Ni 3d": {"electrons_per_atom": 8.9, "centre_eV": -1.82, "lower_mark_eV": -3.1, "upper_mark_eV": -0.8}, "Zn 3d": {"electrons_per_atom": 9.9, "centre_eV": -7.51, "lower_mark_eV": -7.9, "upper_mark_eV": -7.2}, "Ge 4s": {"electrons_per_atom": 1.6, "centre_eV": -8.66, "lower_mark_eV": -10.5, "upper_mark_eV": -4.0}, "Ge 4p": {"electrons_per_atom": 3.4, "centre_eV": -2.86, "lower_mark_eV": -5.9, "upper_mark_eV": -0.5}}, "states_at_the_fermi_level_per_eV_per_atom": 0.45, "mean_states_per_eV_per_atom_in_ranges_from_the_fermi_level": {"−1.5 to 0 eV": 0.86, "−0.3 to 0 eV": 0.53, "0 to 0.3 eV": 0.43, "0 to 1.5 eV": 0.35}, "shares_at_the_fermi_level_percent": {"Ge 4p": 37, "Ni 3d": 37, "Sr 4d": 16, "Ge 4s": 3, "the rest": 7}, "states_at_the_fermi_level_per_eV_per_atom_of_its_element": {"Sr 4d": 0.37, "Ni 3d": 0.55, "Zn 3d": 0.017, "Ge 4s": 0.03, "Ge 4p": 0.42}}, "structure": {"cell": {"a": 4.217, "c": 9.992}, "sites": [["Sr", "2g", 0, 0.5, 0.2524], ["Ni", "1a", 0, 0, 0], ["Ni", "2g", 0, 0.5, 0.6173], ["Zn", "1b", 0.5, 0.5, 0], ["Ge", "1c", 0.5, 0.5, 0.5], ["Ge", "1d", 0, 0, 0.5], ["Ge", "2g", 0, 0.5, 0.8635]], "relaxed_in": "r²SCAN", "starting_structure": "a calculated one from the Alexandria database"}, "ground_state": {"method": "r²SCAN", "program": "our DFT code", "energy_above_hull_meV_per_atom": 38, "magnetic_order": "none"}, "notes_on_the_results": {"notes": ["Within 1.5 eV of the Fermi level the density of states, per eV and atom and averaged over about 0.1 eV, is highest (1.43) at the lower end of that range. Within 1.5 eV of the Fermi level it is lowest (0.25) at the upper end of that range."]}, "run_times": {"this_property": ["Our DFT code, r²SCAN single point with density of states, 2 runs (10 atoms, 324 k-points, 1,792-point k-mesh for the density of states): 33 to 41 s each on 16 vCPUs (AMD EPYC).", "Of these, the runs added for the analysis of the shells (methods run: r²SCAN) used 8.8 vCPU-minutes.", "Of these, the runs added for the analysis of the Fermi level (methods run: r²SCAN) used 11 vCPU-minutes.", "A calculation may also rest on runs that weren't added for it."]}}